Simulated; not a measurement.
{"title": "A matched pair for the selective deposition of P-doped Si: PH₃, with no inhibitor, on bare Si and on dried SiO₂", "precursor": "PH₃ [phosphine]", "series": ["Selective deposition: each precursor, with no inhibitor, on two surfaces. The first is bare Si(100), with buckled dimers (p(2×2)), and the second is dried amorphous SiO₂, with strained, exposed Si and 1.4 free OH per nm²", "Selective deposition: PH₃ [phosphine], with no inhibitor, on two surfaces. The first is bare Si(100), with buckled dimers (p(2×2)), and the second is each member in turn"], "method": "Plane-wave PAW DFT, on periodic slabs. Learned potentials quenched any glass and proposed the poses and paths, and r²SCAN+rVV10 refined the lowest, so it gives the structures, bond lengths and charges. The other functionals' energies are single points on those structures, with hybrids only where the slab has a gap. A lower pose or path may exist, and only a few sorts of first reaction were searched.", "known_errors": "Such calculations failed our test of whether they predict a measured selectivity. A kinetic rule, which we fixed beforehand, turned their energies into a call of growth on one surface, on the other, or with no selectivity. It was right for 22 of 50 published cases (44%), where always saying “no selectivity” is right for 25. Of the 25 selective cases it got 6 and had 3 backwards, and it called 9 of the other 25 selective. Where all the functionals agreed it was right for 19 of 38. On 24 further cases it got 11, as does that same guess. This tests the slabs, the energies and that rule together, and says nothing of any one energy's accuracy. The simpler comparisons of rates that are given here weren't tested themselves, and neither they nor the methods' agreement should be read as a forecast of whether or where a film grows. Each surface is one small, ideal patch, which is taken to stay as it is. A rate is that of the most reactive site that was found, however scarce, so a face with few such sites can seem as reactive as one with many. Steps, grain boundaries, dirt, later reactions, the precursor's decomposition in the gas and the growth of nuclei are left out, so a ratio of first steps' rates isn't a film's selectivity. This method's transition states missed our check against measurements: r²SCAN+rVV10 put 18 of 19, mostly of small molecules on silicon and metals, lower against the gas than experiments do, and was off by 0.38 eV on average (76% of their mean size, or 3.7 decades in a rate at 250 °C), and rev-vdW-DF2 by 0.30 eV (59%). A second check judged r²SCAN+rVV10's mean errors by pass marks that we fixed beforehand. Its measurements are mostly of small molecules, and its desorptions mostly of weakly bound ones, near 200 K. The 55 free-energy barriers to desorption from metals were 22% off, mostly too high, which passes, but is no better than guessing one value for all (rev-vdW-DF2 was 30% off, mostly too low, and misses). Without Au and Ag r²SCAN+rVV10's error is 32%, which would miss. The 31 on bare oxides and graphite were 18% off, which passes (rev-vdW-DF2 was 29% off, and misses). The 20 prefactors of desorption were 1.5 decades off, mostly too high, which only just passes, but is no better than guessing one value for all. The 16 free-energy barriers to a first reaction on metals were 26% off, mostly too low, which misses (rev-vdW-DF2 was 26% off, mostly too low, and misses). The 14 free-energy barriers to a layer's decomposition on metals were 51% off, mostly too high, which misses, and is no better than guessing one value for all (rev-vdW-DF2 was 50% off, and misses). The worst was four times too high, in a perfect layer that left its fragments no free site, and 3 more layers gave no value. The 10 chances that a precursor reacts at a collision were 4.2 decades off, too high in 8, which misses, and is no better than guessing one value for all (rev-vdW-DF2 was 4.0 decades off, too high in 8, and misses). About half of those references are our estimates from the dose that saturates a face, whereas the calculation is for its best site. The 12 chances that H₂ or CH₄ reacts at a collision with a metal were 1.6 decades off, too high in 12, which passes (rev-vdW-DF2 was 1.0 decades off, too high in 10, and passes). The 43 full layers' densities were 27% off, which misses. On metals the outcome was right for 42 of 43 molecules that react on heating, and 18 of 27 that leave whole, which misses. Another 5 of its slowest cases hadn't ended. No rate was checked for a precursor of Mo, Ru or Hf, on a native oxide, or for any precursor on a layer. The dried SiO₂ slab isn't in its lowest form. The values here count from the slab as it was prepared, unless they say otherwise. ", "definitions": "Energies are electronic ones, in eV, with no zero-point term. A binding energy, a top and a reaction energy count from the surface and the molecule apart, and are negative where they lie lower. A reaction's top is its highest saddle, or what stands in for one, and its products may lie higher still. Its barrier is that top above the whole molecule's bound state, as it's given. No barrier was searched between that state and the gas or a path's start, so the desorption barrier is taken as the binding's size. A reaction's values are those of the site where its path was followed, and its product may lie lower at another. A table of the fastest reaction's rates takes each method's own fastest at each temperature. A star marks what is bound to the surface, and ·H a molecule or ligand that has taken up a hydrogen.", "rates": {"about": "Rates are by transition-state theory, from each named method's energies on r²SCAN+rVV10's structures, with a value for each temperature. The spread is the range of the methods' logarithms. rev-vdW-DF2 and optB88-vdW are close kin, so their agreement shows little. Gases are ideal, with their translation, rigid rotation, symmetry number and spin. Calculated vibrations are r²SCAN+rVV10's harmonic ones, of the whole molecule and of the surface's light atoms that it engages. A small imaginary one counts as real, and any under 50 cm⁻¹ is raised to that. Estimated vibrations come from a rule of ours, which turns a gas's rigid motions into soft vibrations and is fitted to calculated ones, so their prefactors are only typical ones. On 919 calculated states, most of them outside that fit, it misses the free energy's thermal part by 12% on average (about 13-fold in a rate at 280 °C), and by far more with bulky ligands, so it's shifted to match a like calculated state where there is one. Every site is taken to cover 0.2 nm², to match the calculated one, to ignore its neighbours and to trap each molecule that strikes it while it's empty. Desorption follows from that by detailed balance. “At once” marks a constant over kT/h, about 10¹³ s⁻¹, where this theory fails and no spread is given. A reaction's rate is how fast an unreacted site is converted for good, if that were its only reaction. A product can fall back until its by-product leaves, or until a further step uses it up, which is assumed to take a second. Only the time that a site spends unreacted is counted, so a rate can exceed that step's. The rate includes the wait for a molecule, so it can't exceed the collisions, and methods that all reach that limit may still differ on the barrier. Tunnelling, other conformers and a weakly bound molecule's free gliding are left out, so the spread isn't the whole error. These are single steps on an ideal face, and not rates of growth.", "celsius": [400, 500, 600], "pressures_Pa": {"precursor": 10}}, "surfaces": {"bare Si": {"is": "bare Si(100), with buckled dimers (p(2×2))", "note": "The p(2×2) buckling stands in for the real face's closely related c(4×2).", "slab's_band_edges_from_the_vacuum_eV": {"r²SCAN+rVV10": {"highest_filled": -5.35, "lowest_empty": -4.9}, "HSE06-D3(BJ)": {"highest_filled": -5.51, "lowest_empty": -4.7}}}, "dried SiO₂": {"is": "dried amorphous SiO₂, with strained, exposed Si and 1.4 free OH per nm²", "note": "This is one patch of 1.5 nm² of one glass, whose sites differ from each other and from other patches'. It has strained small rings, and hollows about 5 Å deep. Its two silanols are a vicinal pair, with no hydrogen bond. One top Si is strongly flattened, and may be unusually reactive.", "slab's_band_edges_from_the_vacuum_eV": {"r²SCAN+rVV10": {"highest_filled": -8.0, "lowest_empty": -2.2}, "HSE06-D3(BJ)": {"highest_filled": -8.93, "lowest_empty": -2.02}}}}, "precursor_on_the_clean_surfaces": {"bare Si": {"cell": "1.18 nm², 72 atoms before the gas, 2×2 k-points and 510 eV", "doubts": ["Scissions were searched for within a row of dimers. One across the trough between two rows is given only if a pose fell that way, and its top might be lower, as one molecule's was by 0.25 eV."], "whole_molecule": {"held_by": "1 bond between its P and the face's Si", "shortest_distances_Å": {"its P to the face's Si": 2.29}, "binding_energy_eV": {"r²SCAN+rVV10": -1.29, "rev-vdW-DF2": -1.13, "optB88-vdW": -1.15, "HSE06-D3(BJ)": -1.42, "spread": "0.29 eV (22%)"}, "vibrations": "calculated", "desorption": {"log10_prefactor_per_second_at_500_C": 15.2, "log10_rate_constant_per_second": {"r²SCAN+rVV10": [6.9, 8.0], "rev-vdW-DF2": [8.1, 9.0, 9.7], "optB88-vdW": [7.9, 8.9, 9.6], "HSE06-D3(BJ)": [6.0, 7.2, 8.1]}}}, "fastest_reaction_by_r²SCAN+rVV10_at_500_C": {"equation": "PH₃ → PH₂* + H*", "doubts": ["Some of these results are doubtful; see the notes after them."], "sort": "scission of its P–H bond", "lengths_at_its_top_Å": {"P–H, parting": 1.72, "P–Si, forming": 2.26, "H–Si, forming": 1.87}, "barrier_eV": {"r²SCAN+rVV10": 0.42, "rev-vdW-DF2": 0.41, "optB88-vdW": 0.44, "HSE06-D3(BJ)": 0.52, "spread": "0.11 eV (26%)"}, "top_eV": {"r²SCAN+rVV10": -0.87, "rev-vdW-DF2": -0.72, "optB88-vdW": -0.71, "HSE06-D3(BJ)": -0.9, "spread": "0.19 eV (22%)"}, "reaction_energy_eV": {"r²SCAN+rVV10": -2.26, "rev-vdW-DF2": -1.84, "optB88-vdW": -1.94, "HSE06-D3(BJ)": -2.25, "spread": "0.42 eV (19%)"}, "vibrations": "calculated", "log10_prefactor_per_second_at_500_C": 12.5, "notes_on_the_results": {"doubts": ["By r²SCAN+rVV10 at 500 °C its product mostly falls back, so its rate rests on the assumed further step, and would be higher if that is quicker.", "Its reaction energy is that of a lower form of the product, to which no way was calculated."]}}}, "dried SiO₂": {"cell": "1.45 nm², 95 atoms before the gas, 1×1 k-points and 540 eV", "whole_molecule": {"held_by": "1 bond between its P and the face's Si", "shortest_distances_Å": {"its P to the face's Si": 2.35}, "bader_charge_of_the_bound_molecule_e": 0.1, "binding_energy_eV": {"rev-vdW-DF2": -0.61, "optB88-vdW": -0.68, "HSE06-D3(BJ)": -0.72, "ωB97M-V": -0.55}, "vibrations": "calculated", "desorption": {"log10_prefactor_per_second_at_500_C": 15.2, "log10_rate_constant_per_second": {"rev-vdW-DF2": [12.0, 12.7], "optB88-vdW": [11.5, 12.0, 12.3], "HSE06-D3(BJ)": [11.2, 11.7], "ωB97M-V": [12.8, 13.0]}}}, "fastest_reaction_by_r²SCAN+rVV10_at_500_C": {"equation": "PH₃ → PH₂* + H*, with the H going to the face's O, opening one of the face's Si–O bonds", "doubts": ["Some of these results are doubtful; see the notes after them."], "sort": "loss of a proton from its P–H to the face's O", "lengths_at_its_top_Å": {"P–H, parting": 1.45, "O–Si, parting": 2.79, "H–O, forming": 1.61, "P–Si, forming": 2.25}, "bader_charge_of_the_gas's_atoms_at_its_end_e": 0.06, "barrier_eV": {"r²SCAN+rVV10": 0.98, "rev-vdW-DF2": 0.93, "optB88-vdW": 0.93, "HSE06-D3(BJ)": 1.0, "ωB97M-V": 1.13, "spread": "0.20 eV (20%)"}, "top_eV": {"r²SCAN+rVV10": 0.33, "rev-vdW-DF2": 0.32, "optB88-vdW": 0.25, "HSE06-D3(BJ)": 0.28, "ωB97M-V": 0.57, "spread": "0.32 eV (97%)"}, "reaction_energy_eV": {"r²SCAN+rVV10": -1.18, "rev-vdW-DF2": -1.1, "optB88-vdW": -1.17, "HSE06-D3(BJ)": -1.31, "ωB97M-V": -1.14, "spread": "0.21 eV (18%)"}, "vibrations": "calculated", "notes_on_the_results": {"doubts": ["By r²SCAN+rVV10 at 500 °C its product mostly falls back, so its rate rests on the assumed further step, and would be higher if that is quicker."]}}, "other_reactions": [{"equation": "PH₃ → PH₂* + H*, opening one of the face's Si–O bonds", "doubts": ["Some of these results are doubtful; see the notes after them."], "r²SCAN+rVV10": {"top_eV": 0.27, "reaction_energy_eV": -0.67}, "notes_on_the_results": {"doubts": ["At 500 °C its product mostly falls back.", "Its reaction energy is that of a lower form of the product, to which no way was calculated."]}}, {"equation": "O–H* + PH₃ → O–PH₂* + H₂", "r²SCAN+rVV10": {"top_eV": 2.59, "reaction_energy_with_the_by_product_in_the_gas_eV": 0.16}}]}}, "comparison": {"about": "These are calculated steps on ideal slabs, and no forecast of whether or where a film grows, even where the methods agree. A rule that we built on such steps called 22 of 50 published cases of selective deposition rightly (44%), where always saying “no selectivity” gets 25. What follows comes from the same states as the rates above. The precursor's uptake is how often an empty site gains it for at least a second. Where the bound molecule stays that long, every collision is assumed to count, less any that a calculated saddle before that state turns back. Otherwise it's the collisions times the chance of its likeliest reaction that leaves its central atom there. It has a range where a product can fall back or carry that atom off, or where the whole molecule, if it ignored its neighbours, would fill most sites but leaves within a second, as the further step that uses that state up takes a second or no time. Where r²SCAN+rVV10 has a by-product leave within that second, its calculated exit is the further step, and gives no range.", "log10_of_the_precursor's_uptake_on_bare Si_over_that_on_dried SiO₂": {"r²SCAN+rVV10": ["6.2 to 7.8", "4.3 to 8.8", "2.3 to 9.5"], "rev-vdW-DF2": ["3.6 to 8.5", "1.5 to 9.3", "-0.1 to 9.9"], "optB88-vdW": ["3.8 to 8.0", "1.7 to 8.9", "0.1 to 9.5"], "HSE06-D3(BJ)": ["5.7 to 6.8", "3.8 to 8.0", "2.0 to 8.8"], "spread": [2.6, 2.4]}, "at_500_C": "By r²SCAN+rVV10, on bare Si the precursor is taken up by reacting (PH₃ → PH₂* + H*), at about 10^3 s⁻¹, or at about 10^5 s⁻¹ if that product, which can fall back, is used up at once. On bare Si that reaction may have an easier way than the one that is given, so the rate may be too low. On dried SiO₂ the precursor is taken up by reacting (PH₃ → PH₂* + H*, with the H going to the face's O, opening one of the face's Si–O bonds), at about 10^-4 s⁻¹, or at about 10^-1 s⁻¹ if that product, which can fall back, is used up at once. Its calculated uptake is at least tenfold faster on bare Si by all 4 methods."}, "run_times": {"about": "Measured hours of all the calculations that this pair draws on, most of which other records share. A card is a GPU.", "programs": ["dft", "PET-MAD-S 1.6.0", "simple-dftd3 1.7"], "r²SCAN+rVV10": {"core_hours": 85.85}, "rev-vdW-DF2": {"core_hours": 6.34}, "optB88-vdW": {"core_hours": 7.65}, "HSE06-D3(BJ)": {"core_hours": 29.07}, "ωB97M-V": {"core_hours": 34.39}, "searches, and other runs": {"core_hours": 63.4, "card_hours": 0.08}}}